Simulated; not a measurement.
{"fragment": "Rh(CH2CHCH2)2", "formula": "RhC6H10", "covered_by": "N*, 6 in the cell, or 3.8 a nm²", "face": "Rh(111)", "about": "Part of a network of reactions for the thermal atomic layer deposition of Rh on itself. The slab was cut from the crystal at rev-vdW-DF2's lattice (a = 3.811 Å), and is 6.6 Å thick, with its lowest 50% of atoms held. In rev-vdW-DF2's tests of this slab with Cl, CO and an adatom, a finer k-mesh than the energies' moved an energy of adsorption by up to 0.01 eV (0.6%), a wider cell (where the site was the same) by 0.04 eV (2.1%), and more held layers by 0.06 eV (3.0%), where the percentages are of those energies' mean size. The clean slab has no moment in rev-vdW-DF2, but r²SCAN+rVV10 has a magnetic state that is 3 meV an atom lower, which isn't used.", "method": "Plane-wave PAW DFT in our DFT code. rev-vdW-DF2 made the structures and vibrations, from starts that learned potentials proposed, and r²SCAN+rVV10, optB88-vdW and RPBE are single points on those structures. optB88-vdW is close kin to rev-vdW-DF2, so their agreement shows little. RPBE has no dispersion, so it binds large fragments too weakly, to the slab and to each other. A star marks what is adsorbed. Energies are electronic, with no zero-point energy unless they say so. PET-MAD ran with D3 dispersion. The slab is Rh100, with its lowest 50 atoms held, in a cell of 1.57 nm² by 25 Å, with a dipole correction. Its k-mesh is 2×2 shifted for structures and 3×3 for energies, which are extrapolated from a Gaussian smearing of 0.2 eV. Each energy had a search for lower electronic states. rev-vdW-DF2's also tested for a magnet, and the other methods have spin only where it found one. In a bond or a structure the slab's atoms are marked (s) and the layer's (l), and z is from the slab's highest atom under the layer alone. Atoms count as bonded within 1.22 times the sum of their covalent radii plus 0.1 Å, and hollows of different stacking aren't told apart. Wavenumbers are with the slab held still, so by the reduced mass the stretch of a bond to one of its atoms is too low, by up to about half where that atom is much the lighter. The layer is held still too, so the stretch of a heavy atom's bond to one of its light atoms can be several times too low. The layer's copies are spectators, and whatever the equation names is added to them. Every structure has that same count, which stay whole on the slab but are arranged anew, and its energy is taken against the layer alone, as its own search arranged it, which needn't be the lowest way. What is added can squeeze the spectators into the rest of a small cell, which can cost more than on a wide face at this coverage. Only a metal atom that is added, bare or in a complex, may bond to spectators, and not if one of its ligands is their like. Any other bond to one counts as another species, and so as another step. Whether such a layer would form, or last at a process's temperature, isn't tested here.", "the_layer_alone_in_rev-vdW-DF2": {"copies_by_their_bonds": {"N to 3 Rh": 6}}, "known_errors": ["Against 9 binding energies of H, O and small molecules on Ru, Rh and Ir, derived from measurements, the mean absolute error was 0.33 eV (29% of the mean size) in rev-vdW-DF2, 0.49 (43%) in r²SCAN+rVV10, 0.33 (29%) in optB88-vdW and 0.29 (25%) in RPBE. In rev-vdW-DF2, all of them were too strong. RPBE's error is mostly that of NH₃ and two alkanes, which it binds too weakly or not at all. In rev-vdW-DF2, 7 differences between them of over 0.2 eV (0.61 on average) were 25% off, and 100% had the right sign. So rev-vdW-DF2 missed our pass mark (0.2 eV and 25%, with differences under 50% off and 85% right in sign). Trends between faces are barely tested. No measured case had a halogen, a precursor or a large ligand, or was on Mo or a compound.", "In all 26 whole reactions that were checked against tabulated enthalpies (of metal halides, carbonyls and RuO₄), all four methods put the way from the gaseous precursor to the film too far uphill, by a mean 1.6 to 1.9 eV a molecule (47% to 57% of the mean size). Their spread doesn't show this error, and how it's shared among the steps is unknown.", "That check is of clean faces. Among spectators only two values were checked, water's binding among O on Ru and CO's barrier to burning among O on Rh (with 0.44 of a layer, against the measured 0.5), and the mean absolute error was 0.18 eV (20% of the mean size) in rev-vdW-DF2, 0.33 (37%) in r²SCAN+rVV10, 0.18 (21%) in optB88-vdW and 0.27 (30%) in RPBE. These are too few for a pass.", "A lower arrangement may exist. A fragment that is no step's reactant has seldom had such a start.", "Of 161 random states and tops on covered faces, a search twice as long from another seed found one lower by over 0.1 eV for 29 (18%), by 1.12 eV at most, and only a higher one for 25. It found one for 1 of the 2 that had none.", "In 14 random cases with no spin in the narrower cells, VASP's r²SCAN+rVV10 gave the saddles' heights over their two ends within 0.008 eV of this program's on average (1.0% of their mean size), and 0.04 eV at worst."], "search": "The learned potential PET-MAD relaxed 73 starts, and then 32 changes to the lowest. Some were set aside, as it bonded to a spectator (3 starts); it broke up (2 starts). Another learned potential relaxed the lowest again. DFT relaxed 4 of the proposed structures.", "reaction": "Rh(solid) + 6 CH4(g) → Rh(CH2CHCH2)2* + 7 H2(g)", "its_energy_eV": {"covered": {"rev-vdW-DF2": 5.16, "r²SCAN+rVV10": 5.5, "optB88-vdW": 5.05, "RPBE": 7.42, "range": "2.37 eV, 41% of their mean size (0.45 eV without RPBE)", "signs": "agree"}, "clean": {"rev-vdW-DF2": 4.95, "r²SCAN+rVV10": 5.27, "optB88-vdW": 4.87, "RPBE": 7.11}}, "rise_from_the_clean_face_eV": {"rev-vdW-DF2": 0.2, "r²SCAN+rVV10": 0.23, "optB88-vdW": 0.19, "RPBE": 0.31, "range": "0.12 eV, 52% of their mean size (0.04 eV without RPBE)", "signs": "agree"}, "in_rev-vdW-DF2": {"bonded": "Rh to 3 Rh; C to 1 Rh (×3)", "bonded_on_the_clean_face": "Rh to 3 Rh; C to 1 Rh (×3)", "bonds_to_the_slab_Å": {"Rh1–Rh(s)": [2.49, 2.52, 2.73], "C7–Rh(s)": [2.13], "C10–Rh(s)": [2.1], "C13–Rh(s)": [2.23]}, "own_bonds_Å": {"Rh1–C2": 2.14, "Rh1–C5": 2.21, "C2–C5": 1.41, "C5–C7": 1.46, "C10–C13": 1.47, "Rh1–C15": 2.06, "C13–C15": 1.47}, "bader_charge_e": 0.07, "bader_charges_e": {"Rh1": 0.27, "C2": -0.11, "C5": -0.07, "C7": -0.1, "C10": -0.11, "C13": -0.08, "C15": -0.1}, "work_function_eV": {"the_layer_alone": 5.79, "with_it": 4.97}, "wavenumbers_cm-1": "55 79 101 119 138 148 157 170 199 309 322 363 375 416 477 482 545 625 662 665 725 877 885 911 913 940 953 990 996 1004 1006 1126 1166 1173 1207 1304 1355 1380 1390 1408 1464 2858 2923 2928 2941 2998 3010 3019 3024 3036 3102", "to_the_nearest_spectators_Å": ["H8–N(l) 2.55", "H12–N(l) 2.65", "H6–N(l) 2.91"], "structure_Å": "Rh1 0.00 0.00 1.97; C2 -0.08 -1.02 3.85; H3 0.43 -0.44 4.63; H4 -1.14 -1.26 4.05; C5 0.67 -1.84 2.99; H6 1.76 -1.78 3.02; C7 0.10 -2.98 2.28; H8 -0.94 -3.20 2.55; H9 0.73 -3.88 2.35; C10 1.01 3.91 2.06; H11 0.72 4.91 2.43; H12 1.98 3.59 2.47; C13 -0.06 2.90 2.14; H14 -1.08 3.34 2.14; C15 0.05 1.76 3.06; H16 -0.81 1.65 3.74; H17 1.01 1.71 3.59; Rh(s) -1.38 -0.35 -0.07; Rh(s) 1.37 -0.32 -0.11; Rh(s) 0.00 2.00 0.11; Rh(s) 0.05 -2.64 0.18; Rh(s) 1.31 4.30 0.01; N(l) -2.71 -4.22 1.03; N(l) 4.03 2.74 1.03; N(l) 3.94 -1.85 1.09"}, "notes": ["Some of the clean face's values are from a cell of another width."], "run_times": ["a search for a fragment's layers with the learned potential PET-MAD (131 atoms): 3,030 s on 16 vCPUs (Intel Xeon).", "anneals by molecular dynamics, and relaxations with a learned potential, and not DFT (106 atoms): 118 s on one shared H100.", "relaxations with a learned potential, and not DFT, 2 runs (106 to 123 atoms): 1 to 2 s each on one shared H100.", "rev-vdW-DF2 relaxation of a slab in our DFT code, 8 runs (106 to 123 atoms): 103 to 649 s each on 16 vCPUs (AMD EPYC, Intel Xeon).", "rev-vdW-DF2 single point on a slab in our DFT code, with a search for lower electronic states, 5 runs (106 to 123 atoms): 45 to 1,957 s each on 16 vCPUs (AMD EPYC, Intel Xeon).", "a search for a fragment's poses with the learned potential PET-MAD (117 atoms): 881 s on 16 vCPUs (Intel Xeon).", "a search for a fragment's poses among spectators with the learned potential PET-MAD (123 atoms): 535 s on 16 vCPUs (Intel Xeon).", "r²SCAN+rVV10 single point on a slab in our DFT code, with a search for lower electronic states, 2 runs (106 to 123 atoms): 359 to 419 s each on 16 vCPUs (AMD EPYC, Intel Xeon).", "optB88-vdW single point on a slab in our DFT code, with a search for lower electronic states, 2 runs (106 to 123 atoms): 141 to 143 s each on 16 vCPUs (AMD EPYC, Intel Xeon).", "RPBE single point on a slab in our DFT code, with a search for lower electronic states, 2 runs (106 to 123 atoms): 96 to 139 s each on 16 vCPUs (Intel Xeon).", "rev-vdW-DF2 force constants of an adsorbate by finite differences in our DFT code, 3 runs (123 atoms): 1,298 to 1,858 s each on 16 vCPUs (Intel Xeon)."]}